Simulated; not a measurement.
{"formula": "Mg6MnN5", "space_group": "P6_3/mcm", "property": "refractive index and optical absorption", "method": {"name": "r²SCAN by independent particles, moved to HSE06's gap, without excitons, local fields, phonons or spin–orbit coupling", "program": "dft", "known_error": "We have no test on magnets, and in our tests on 54 other crystals with direct gaps over 1.2 eV, it missed the refractive index measured below the gap by 3% on average."}, "notes": ["In a magnet one shift for all transitions is crude, and those within an ion's own shell, which colour many such crystals, are missing.", "The onsets share the error of HSE06's gap. In our tests on 44 magnetic insulators of 3d metals, HSE06 missed the measured gap, mostly an edge of absorption, by 0.7 eV on average, and was usually too wide.", "The remaining notes are on the crystal's structure and ground state.", "r²SCAN can choose the wrong magnetic order, or give one to a crystal that really has none."], "caution": "The crystal's structure or ground state is in some doubt; see the notes after the results.", "structure": {"cell": {"a": 5.569, "c": 10.917}, "sites": [["Mg", "12k", 0.407, 0, 0.1157], ["Mn", "2a", 0, 0, 0.25], ["N", "4d", "1/3", "2/3", 0], ["N", "6g", 0.6878, 0, 0.25]], "relaxed_in": "r²SCAN", "starting_structure": "a guess, made by putting other elements into another crystal's structure, and relaxing or resizing it with learned potentials"}, "values": {"refractive_index_at_long_wavelengths": 2.25, "electronic_permittivity": 5.06, "refractive_index_at_589_nm": 2.37, "refractive_index_at_589_nm_by_polarisation": {"across c": 2.37, "along c": 2.38}, "birefringence_at_long_wavelengths": 0.042, "birefringence_at_589_nm": 0.003, "abbe_number": 12, "onset_of_direct_absorption_at_1_per_μm_eV": 3.24, "onset_above_band_gap_eV": 0.64, "onset_of_direct_absorption_at_10_per_μm_eV": 3.62, "direct_absorption_at_589_nm_per_μm": 0, "efficiency_of_an_ideal_solar_cell_0.5_μm_thick_by_direct_absorption_percent": 3.7}, "ground_state": {"method": "r²SCAN", "program": "dft", "energy_above_hull_meV_per_atom": 100, "magnetic_order": "antiferromagnetic"}, "notes_on_the_results": {"notes": ["Every transition is moved up by 1.03 eV, which makes the least direct gap 2.79 eV, as in HSE06. The band gap in HSE06 is 2.60 eV, and without phonons nothing is absorbed between the two.", "The transition across r²SCAN's least direct gap, at Γ, is forbidden or nearly so: its Kane energy 2|p|²/m is under 0.01 eV. The first transition at that point whose mean Kane energy is 1 eV or more lies 0.46 eV higher.", "Direct absorption that is under 1 per μm, but can still matter in a thick piece, begins at the least direct gap of 2.79 eV.", "Some polarisation reaches 1 per μm at 2.84 eV, and at 3.31 eV all of them do, a spread of 0.47 eV. By axis, it is first reached at 3.31 eV across c and 2.84 eV along c. In between, the strongest absorption falls back to 0.76 per μm, at 3.18 eV.", "Up to 10 eV, the mean ε₂, smoothed by 0.1 eV, has 6 peaks, of which the lowest in energy and the most prominent are 4.2 at 3.9 eV, 6.2 at 5.4 eV, 5.6 at 6.5 eV and 6.0 at 7.4 eV.", "Sunlight (AM1.5G) offers 5.0 mA/cm² above the band gap of 2.60 eV, of which a film 500 nm thick on a mirror, with no reflection at its front, absorbs 1.8 by direct transitions. With only the radiative loss of a perfect absorber with that gap, a film's efficiency would be 3.7%.", "The remaining notes are on the crystal's structure and ground state.", "Without a U, the gap in r²SCAN of a compound with moments on an open d shell can be several times too narrow."]}, "run_times": {"this_property": ["HSE06 single point with band energies (24 atoms, 32 k-points, bands at 3 k-points, spin-polarised): 2.4 min on 16 vCPUs (AMD EPYC).", "r²SCAN single point with independent-particle optics (24 atoms, 196 k-points, 176 bands, k·p interpolation between the k-points, spin-polarised): 73 s on 16 vCPUs (AMD EPYC).", "r²SCAN single point with independent-particle optics (24 atoms, 196 k-points, 1 k-point for the optics, 44 empty bands, spin-polarised): 44 s on 16 vCPUs (AMD EPYC).", "Together these used 69 vCPU-minutes."]}}